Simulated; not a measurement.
{"formula": "YOF", "space_group": "Pnma", "property": "point defect", "of": {"defect": "S on F's site"}, "method": {"name": "r²SCAN supercell at one k-point, searched from several starting structures in PBEsol, relaxed in VASP, given its energies by single points in our DFT code, corrected for its size, and set against HSE06's band edges", "program": "VASP 6.6.1 for the supercells' structures, with our DFT code for their energies, our DFT code for the band edges and the permittivity, and pydefect 0.10.1 for the correction", "known_error": "Twenty-four acceptors' levels were 0.26 eV from measured ones on average, and mostly too deep; formation energies were 0.5 eV off for Schottky and Frenkel pairs, nearly all in halides, and a like calculation of neutral oxygen vacancies was 0.8 eV off. All those tests but the oxygen vacancies' had VASP's energies for the supercells, and not our DFT code's. The cells weren't relaxed again in our DFT code, which would usually change the energies only slightly. A capture's relaxation and emission peak are more sensitive to that."}, "notes": ["Charges from +3 to −1 were calculated, in a supercell of 96 atoms whose images lie 11.0 Å apart. There, at one mean-value k-point, away from Γ, VASP relaxed 17 defect structures with PBEsol, and then, with r²SCAN, the best at each charge that the defect held. A relaxation stops, often at its first step in the second functional, once it is predicted to gain under 4 meV more in the first or 8 meV in the second, and that gain is counted. One that runs out of steps may have up to 50 meV left. The size correction (after Kumagai and Oba) uses a static permittivity of 8.4 to 13.8 by axis.", "No charge more positive than +3 was calculated, though it may reach one, so a level may be missing, and the formation energy too high. Only the nearest neighbours are listed, so longer bonds may be left out. HSE06 often makes so wide a gap too narrow, by a few tenths of an eV or, in the widest, by over 2 eV, so levels may lie further from one edge or both than is given, and one just inside the true gap may be missed. The edges' error also passes into the formation energies of charged states, and of those with a shallow or localised carrier.", "The remaining notes are on the crystal's structure and ground state.", "The gap in r²SCAN is typically 20 to 30% too narrow, by our tests."], "structure": {"cell": {"a": 10.961, "b": 3.697, "c": 4.064}, "sites": [["Y", "4c", 0.1014, 0.25, 0.2467], ["O", "4c", 0.0165, 0.25, 0.7449], ["F", "4c", 0.2736, 0.25, 0.5884]], "relaxed_in": "r²SCAN", "starting_structure": "a calculated one from the Alexandria database"}, "values": {"host_band_gap_eV": 6.66, "stable_charges": [3, 1, -1], "further_charges_may_be_stable": true, "transition_levels": [{"charges": "+3/+1", "above_valence_band_eV": 1.36, "below_conduction_band_eV": 5.29}, {"charges": "+1/-1", "above_valence_band_eV": 2.19, "below_conduction_band_eV": 4.47}], "formation_energy_with_fermi_level_at_valence_band_top_eV": {"+3": null, "+2": -0.47, "+1": 0.33, "0": 2.81, "-1": 4.7}, "formation_energy_with_fermi_level_in_mid_gap_eV": 1.37, "growth_for_these_energies": {"favours_the_defect": "most", "chemical_potentials_from_elements_at_0_K_eV": {"S": -0.3, "F": -3.93}, "in_equilibrium_with": ["solid Y₃O₂F₅ (structure by analogy)", "solid Y₂O₂S from the Materials Project", "solid Y₂O₂(SO₄) (structure by analogy)"]}, "capture_of_a_carrier": {"charge_before": 0, "captures": "electron", "zero_phonon_line_eV": 4.76, "relaxation_energy_eV": 1.53, "mean_phonon_energy_meV": 51, "huang_rhys_factor": null, "classical_barrier_to_nonradiative_capture_eV": null, "emission_peak_if_radiative_eV": 3.23, "emission_width_at_300_K_eV": 0.76}}, "ground_state": {"method": "r²SCAN", "program": "our DFT code", "energy_above_hull_meV_per_atom": 19, "magnetic_order": "none"}, "notes_on_the_results": {"notes": ["Aligned by the mean electrostatic potential, HSE06's valence-band top lies 0.73 eV below r²SCAN's, and its conduction-band bottom 0.32 eV above r²SCAN's, whose gap is 5.61 eV with the supercell's settings. Unless it is said below, a deep level stays put while those edges move, so its depth changes by that edge's shift.", "The formation energies and levels are from single points in our DFT code with r²SCAN, at the same k-point, on the structures that VASP relaxed: the perfect cell's and the defect's at charges of +3, +2, +1, 0 and −1. The elements' energies are our DFT code's too, as the chemical potentials are. The structures, the spins, the orbitals that decide which states count and the relaxation that follows a capture are VASP's. So are r²SCAN's own gap and band edges above, and the energy by which the perfect crystal traps a carrier, which therefore compares only roughly with the energies here.", "The level (+3/+1) takes more than one electron at once (negative U), and there the charge +2 lies 0.56 eV higher. The level (+1/−1) takes more than one electron at once (negative U), and there the charge 0 lies 0.29 eV higher.", "At a charge of −1, it has 4 Y at 2.53 to 2.81 Å, 2 O at 2.88 to 3.05 Å and 4 F at 2.93 to 3.07 Å, where F had 3 Y at 2.34 to 2.39 Å, 2 O at 2.75 to 2.89 Å and 4 F at 2.80 Å, and lies 0.3 Å off the site. At a charge of +1, it has 1 O at 1.72 Å and 2 F at 2.86 Å, where F had 3 Y at 2.34 to 2.39 Å, 1 O at 2.75 Å and 4 F at 2.80 Å (of which 3 Y are now 2.60 to 2.75 Å away, 1 O is now 2.99 Å away and 2 F are now 3.10 Å away), and lies 0.6 Å off the site. At a charge of +3, it has 2 O at 1.61 to 1.64 Å, 2 F at 2.49 to 2.84 Å and 1 Y at 2.56 Å, where F had 3 Y at 2.34 to 2.39 Å, 1 O at 2.75 Å and 4 F at 2.80 Å (of which 2 Y are now 3.00 to 3.20 Å away and 2 F are now 3.79 to 3.93 Å away), and lies 1.5 Å off the site, and one O atom has moved 0.9 Å towards the defect's site.", "At a charge of 0 the defect can capture an electron from the conduction-band bottom, which frees 4.76 eV. The atoms then move, by 3.6 amu^½ Å in mass-weighted distance, and give 1.53 eV to phonons, so the emission peaks at 3.23 eV. Of that relaxation, 0.40 eV is the correction for the cell's size, mostly for the ions' polarisation beyond it. The motion and its forces are only those within the cell. By the forces that set off that motion, the phonons' mean energy is 51 meV. That makes the band 0.66 eV wide at half its height in the cold, and 0.76 eV at 300 K. The classical barrier to capture and the Huang–Rhys factor are too sensitive to the small forces that were left on the initial structure to be given. Any error in HSE06's gap passes into these energies. This capture is at the level (0/−1), 1.90 eV above the valence-band top and 4.76 eV below the conduction-band bottom. That isn't among the levels above, since the state at a charge of 0 misses being stable by 0.29 eV where it comes nearest. In that state, with one unpaired electron and 82% of the atoms' spin on one S and one O, it has 2 O at 2.48 to 2.99 Å, 4 Y at 2.55 to 2.87 Å and 2 F at 2.90 Å, where F had 3 Y at 2.34 to 2.39 Å, 1 O at 2.75 Å and 4 F at 2.80 Å (of which 2 F are now 3.06 Å away), and lies 0.4 Å off the site. Stiff modes rule the phonons' mean energy, so a Huang–Rhys factor made from it would be a lower bound. The electron is taken from its band's edge, though by this method it first traps itself in this crystal, by 0.69 eV, which would lower the zero-phonon line by as much. In our tests in GaN, this method's emission peaks were 0.15 to 0.9 eV too low.", "F₂ and O₂ are taken as no richer than at 1000 K and 1 bar, and all else is at 0 K. With the Fermi level near enough to the valence-band top, or less than 1.96 eV below the conduction-band bottom, its energy is below zero, so it would form until it had pushed the Fermi level back.", "With two or more holes, this defect may have a lower structure than the search found, since the atoms around it can then bond or move in more ways than were tried. So the values that this is likeliest to change aren't given, and the others are for the structures that were found.", "The remaining notes are on the crystal's structure and ground state.", "The crystal lies 19 meV per atom above another structure of this formula, a measured one (COD 2106385) in space group R-3m."]}, "run_times": {"this_property": ["Our DFT code, r²SCAN single point (12 atoms, 60 k-points): 7 s on 4 vCPUs (AMD EPYC).", "Our DFT code, HSE06 single point (12 atoms, 36 k-points): 25 s on 16 vCPUs (AMD EPYC).", "Our DFT code, r²SCAN single point with band energies (12 atoms, 120 k-points, bands at 4 k-points): 13 s on 4 vCPUs (AMD EPYC).", "Our DFT code, r²SCAN DFPT Γ-point phonons, permittivity and Born charges with their ground state (12 atoms, 60 k-points, further k-points of its own for the field's response): 19 s on 16 vCPUs (AMD EPYC).", "pydefect, finite-size charge corrections, 20 runs: 2 to 3 s each on 4 vCPUs (AMD EPYC), summing to 48 s.", "Our DFT code, r²SCAN single point, 6 runs (96 atoms, 1 k-point): from 30 s (charged cell) to 76 s (spin-polarised, charged cell) on 4 vCPUs (Intel Xeon), summing to 4.7 min.", "Its runs, timed or not, include those on the perfect crystal, and any on an element, but not those behind its hull of competing phases."]}}